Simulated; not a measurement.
{"formula": "SrLaTa2O3N3", "space_group": "P1", "property": "band gap under pressure", "method": {"name": "r²SCAN, from cells of slightly less and more volume with the shape and atoms relaxed, at 0 K", "program": "dft", "known_error": "In our tests of r²SCAN on nine mostly stiff crystals without moments, the gap's dE/d ln V was on average 1.0 eV from the measured one and its dE/dP 7 meV per GPa, though a soft crystal's error per GPa can be many times that."}, "notes": ["The slopes leave out spin–orbit coupling, which can change them.", "The remaining notes are on the crystal's structure and ground state.", "The gap in r²SCAN is typically 20 to 30% too narrow, by our tests."], "caution": "Some of these results are doubtful; see the notes after them.", "structure": {"cell": {"a": 5.646, "b": 5.652, "c": 8.292, "alpha": 89.95, "beta": 89.92, "gamma": 89.09}, "sites": [["Sr", "1a", 0, 0, 0], ["Sr", "1a", 0.5019, 0.5237, 0.4972], ["La", "1a", 0.505, 0.4974, 0.9989], ["La", "1a", 1.0023, 0.0331, 0.5009], ["Ta", "1a", 0.0063, 0.5191, 0.755], ["Ta", "1a", 0.4925, 0, 0.7563], ["Ta", "1a", 0.505, 0.0224, 0.2557], ["Ta", "1a", 0.9945, 0.5061, 0.2555], ["O", "1a", 0.1999, 0.2154, 0.7583], ["O", "1a", 0.214, 0.2238, 0.2126], ["O", "1a", 0.2932, 0.7127, 0.2142], ["O", "1a", 0.7055, 0.2941, 0.7195], ["O", "1a", 0.786, 0.8013, 0.7069], ["O", "1a", 0.7949, 0.8043, 0.2647], ["N", "1a", 0.0307, 0.4905, 0.4858], ["N", "1a", 0.2871, 0.7149, 0.7561], ["N", "1a", 0.4413, 0.0126, 0.4845], ["N", "1a", 0.53, 0.0046, 0.9855], ["N", "1a", 0.7158, 0.2934, 0.2516], ["N", "1a", 0.9438, 0.5239, 0.985]], "relaxed_in": "r²SCAN", "starting_structure": "a calculated one from the Materials Project"}, "values": {"gap_slope_with_pressure_meV_per_GPa": null, "gap_slope_with_log_volume_eV": null, "least_direct_gap_slope_with_log_volume_eV": null, "hydrostatic_bulk_modulus_GPa": 167}, "ground_state": {"method": "r²SCAN", "program": "dft", "energy_above_hull_meV_per_atom": 44, "band_gap_eV": 1.42, "band_gap_with_spin_orbit_eV": 1.37, "magnetic_order": "none"}, "notes_on_the_results": {"notes": ["With 2% less and more volume (steps of 0.02 in ln V), and the shape and atoms relaxed, the pressure changes by +3.64 and −3.02 GPa, which is a bulk modulus of 167 GPa. Each 1% of volume changes a by 0.26%, b by 0.28% and c by 0.47%, and the angles too.", "The r²SCAN gap changes by −62 meV when squeezed and by +82 meV when stretched. Those make no single slope. The squeezed side alone gives a dE/d ln V of 3.10 eV and the stretched side 4.08, and neither counts as a result.", "The least direct gap changes by −65 meV when squeezed and by +93 meV when stretched. Those make no single slope. The squeezed side alone gives a dE/d ln V of 3.24 eV and the stretched side 4.65, and neither counts as a result."]}, "run_times": {"this_property": ["r²SCAN relaxation in a fixed cell, 11 runs (20 atoms, 150 k-points): from 54 s (5 steps) to 97 s (8 steps) on 16 vCPUs (AMD EPYC), summing to 14 min.", "r²SCAN single point with band energies, 3 runs (20 atoms, 36 k-points): from 17 s (bands at 84 k-points) to 22 s (bands at 96 k-points) on 16 vCPUs (AMD EPYC), summing to 56 s.", "Together these used 4.0 vCPU-hours."]}}